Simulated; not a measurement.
{"title": "First ligand exchange, on hydroxylated monoclinic HfO₂(001), with 7.6 bridging OH per nm²: SiH₂(NEt₂)₂ binds at O–H and loses NEt₂ as HNEt₂", "sort": "first ligand exchange", "process": "Steps of this sort occur in a precursor's half-cycle of atomic layer deposition. These molecules and this surface are one of many combinations that were calculated for comparison, and need not be a working process.", "equation": "O–H* + SiH₂(NEt₂)₂ → O–SiH₂(NEt₂)* + HNEt₂", "notation": "A star marks what is bound to the surface. NEt₂ is diethylamido.", "surface": "hydroxylated monoclinic HfO₂(001), with 7.6 bridging OH per nm²", "molecules": ["SiH₂(NEt₂)₂, bis(diethylamino)silane (BDEAS)", "HNEt₂, diethylamine"], "series": [{"series": "on several surfaces: SiH₂(NEt₂)₂ binds at X–H and loses NEt₂ as HNEt₂", "what_changes": "the surface", "here": "hydroxylated monoclinic HfO₂(001), with 7.6 bridging OH per nm²"}, {"series": "on hydroxylated monoclinic HfO₂(001), with 7.6 bridging OH per nm²: SiH₂L₂ binds at O–H and loses L as HL", "what_changes": "the ligand L", "here": "NEt₂"}, {"series": "on hydroxylated monoclinic HfO₂(001), with 7.6 bridging OH per nm²: SiH₂(NEt₂)₂ loses one NEt₂ after another, the first as it arrives from the gas", "what_changes": "the number of ligands already lost", "here": 0}], "method": {"slab": "The slab was cut from the bulk crystal, with 4 trilayers, of which the lowest is held. Water was split on it, at places that were sought with the learned potential PET-MAD and ranked in r²SCAN+rVV10. Its back has the same ending, which is held too. The cell has r²SCAN+rVV10's own lattice constants. For this record DFT relaxed all but the 36 held atoms of the slab's 120 (Hf₃₂H₁₆O₇₂), in a periodic cell of 10.18 by 10.37 Å at 90° (1.06 nm²) that is 30 Å high. Any DFT that went into making the slab beforehand, as for its lattice constants, was done in our DFT code, another plane-wave PAW code.", "dft": "Plane-wave PAW DFT in VASP 6.6.1, with a cutoff of 500 eV, the Γ point alone, Gaussian smearing of 0.01 eV and a dipole correction. Each gas is one molecule in a box, at the same cutoff. The PAW datasets are VASP's C_GW_new, H_GW, Hf_sv_GW, N_GW_new, O_GW_new and Si, whose projectors are applied in real space on slabs. Structures were converged on r²SCAN+rVV10's own forces, to 0.03 eV/Å unless a doubt says otherwise, by our optimiser, in which a learned potential only chooses the next point. Each energy is then a single point from a fresh start, with its total moment held at a whole number. Where a closed shell on a slab had orbitals that polarise easily, or a narrow gap, a start with opposed moments was tried too, and a triplet if that won, if the gap was narrow or, in r²SCAN+rVV10, if one atom had filled and empty levels close together. A molecule with a small gap was tried at other total moments. Other methods began from r²SCAN+rVV10's moments, and on a slab kept an open shell's total. The lowest state is given, and that search can miss a lower one. The values in HSE06-D3(BJ), rev-vdW-DF2 and RPBE are such single points on r²SCAN+rVV10's structures, and not those methods' own minima or saddles. RPBE has no dispersion term, so can put a state that dispersion binds, as it does a large adsorbed molecule, far too high. Short launches in RPBE start each run, seed its spins, and print the charges of r²SCAN+rVV10's orbitals, which they then hold still. Their energies and forces, of which VASP can warn, aren't used.", "search": "Paths were searched with the potential PET-MAD (PET-MAD-S 1.6, learned from r²SCAN without spin), with D3(BJ) added. From 18 choices of reacting atoms it relaxed 288 poses with the bonds half made, tried to climb from 33 of them to saddles, and drove the bonds from 20 other starts, and found 41 paths, repeats included. The choices were of these sorts: at an OH bonded to two Hf, with that group's own hydrogen; at an OH bonded to two Hf, with the proton of a neighbour, an OH bonded to two Hf; at an O atom bonded to two Hf, with the proton of a neighbour, an OH bonded to two Hf. A second learned potential made 192 further searches for saddles and relaxed 200 poses of the adsorbed gas. The path that is given began as the second potential's proposal. 10 of the lowest paths were then tried in DFT. Each saddle has a negative curvature in DFT, and was followed down on both sides. A lower path, or another reaction altogether, may exist. Any barrier between the gas and the path's start wasn't searched for in DFT.", "zero_point_terms": "They are harmonic, from the vibrations of 17 atoms at and around the reacting bonds, with all the others held. Each is for r²SCAN+rVV10's own states, and needn't suit a method whose value is between others. None is given for a value whose free molecule isn't wholly among those atoms. DFT's are from central differences of 0.03 Å, which soften the turning of an X–H, so that a free H₂'s or HF's reads up to about 200i cm⁻¹. "}, "known_errors": ["This sort of step missed our check against measurements. Against 4 measured apparent activation energies, of silanes with silica's OH and of water with Al–CH₃, with zero-point terms added, r²SCAN+rVV10 was off by 0.27 eV on average (31% of their mean size), and too low in 2. On the same structures the error was 0.26 eV (30%) in HSE06-D3(BJ), 0.28 eV (33%) in rev-vdW-DF2, 0.48 eV (56%) in RPBE. Of 5 differences over 0.3 eV between those cases, r²SCAN+rVV10 had the right sign in 3, and was off by 0.45 eV (55%) on average. One reference was measured in supercritical CO₂, and one is our slope through two measured rates. No barrier of a metal precursor, or on a nitride, was checked. As a rough test of energies, one molecule's ligand exchanges in r²SCAN+rVV10 released this share of a whole cycle's measured heat, which includes the film's condensation: 72% for Al₂O₃. These checks, and any counts of repeated searches, are from calculations in our DFT code, another code. On our DFT code's structures for 81 cases, VASP's barriers and energies differed from that code's by a mean 0.016 eV in r²SCAN+rVV10 (1.4% of their mean size), by 0.009 eV or less in HSE06-D3(BJ) and RPBE (under 1%), and by 0.031 eV in rev-vdW-DF2 (3%). In the 38 quickest of 64 cases that were repeated whole, r²SCAN+rVV10's values differed by a median 0.013 eV (1%). But three of those searches ended with another path or site, and had values up to fourfold, or 1.5 eV, apart.", "In 97 random steps of this kind, searched with one potential, a second search with twice the tries found a path more than 0.1 eV lower, or one with no barrier, in 16, where barriers averaged 0.9 eV. Three slower ones hadn't ended, and neither search can find a mechanism that wasn't among its routes.", "In our DFT code, a finer k-mesh moved barriers and reaction energies by under 0.01 eV on average (under 1%), and by 0.17 eV at most.", "Energies are electronic ones, extrapolated to no smearing, with no zero-point, thermal or entropy terms and no spin–orbit coupling. They hold for this slab and coverage, and the slab's size wasn't varied for this case."], "doubts": ["Some of these results are doubtful; see the notes after them."], "reacting_bonds": {"site_and_mechanism": "at an O atom bonded to two Hf, with the proton of a neighbour, an OH bonded to two Hf", "bonds_to_form": ["H117–N141", "Si121–O106"], "bonds_to_break": ["O114–H117"], "bonds_free_to_break_or_stay": ["Si121–N141"]}, "outcome": "Two saddles were found on the path. The path's largest rise is from intermediate 1 to the products apart.", "values": [{"quantity": "barrier", "definition": "The energy of saddle 1 less that of the path's start. It's the path's largest rise from a minimum to a later saddle. In HSE06-D3(BJ), another of the path's saddles or minima gives a larger value, which is the one given.", "eV": {"r²SCAN+rVV10": 0.06, "HSE06-D3(BJ)": 0.09, "rev-vdW-DF2": 0.07, "RPBE": 0.31}, "agreement": "The slab's 3 methods with dispersion span 0.03 eV.", "zero_point_term_to_add_eV": {"r²SCAN+rVV10": 0.0}}, {"quantity": "saddle's energy from the gas", "definition": "The energy of saddle 1 less that of the reactants apart. It's negative where the saddle lies below the gas's level.", "eV": {"r²SCAN+rVV10": -1.14, "HSE06-D3(BJ)": -1.27, "rev-vdW-DF2": -0.96, "RPBE": 0.95}, "agreement": "The slab's 3 methods with dispersion agree on the sign, and span 0.31 eV, or 27% of r²SCAN+rVV10's value. RPBE, without dispersion, has the opposite sign to r²SCAN+rVV10."}, {"quantity": "reverse barrier, out of an earlier well", "definition": "The energy of saddle 1 less that of intermediate 1. It's the largest such rise on the way back from the path's end. Intermediate 1 comes before the step's own change is complete, and from the path's end back to it the largest rise is only 0.02 eV in r²SCAN+rVV10.", "eV": {"r²SCAN+rVV10": 0.42, "HSE06-D3(BJ)": 0.49, "rev-vdW-DF2": 0.36, "RPBE": 0.15}, "agreement": "The slab's 3 methods with dispersion span 0.13 eV, or 31% of r²SCAN+rVV10's value.", "zero_point_term_to_add_eV": {"r²SCAN+rVV10": -0.01}}, {"quantity": "largest rise", "definition": "Each method's own largest rise from one state to a later one, between the reactants and the products, among the states that it calculated. In r²SCAN+rVV10 it's from intermediate 1 to the products apart.", "eV": {"r²SCAN+rVV10": 0.63, "HSE06-D3(BJ)": 0.75, "rev-vdW-DF2": 0.6, "RPBE": 0.95}, "agreement": "The slab's 3 methods with dispersion span 0.15 eV, or 24% of r²SCAN+rVV10's value."}, {"quantity": "adsorption energy", "definition": "The energy of intermediate 1 less that of the reactants apart. It's negative where the gas binds. In that state O106–Si121 formed already, though none of the step's bonds has parted. Only places near the reacting sites were searched.", "eV": {"r²SCAN+rVV10": -1.55, "HSE06-D3(BJ)": -1.76, "rev-vdW-DF2": -1.33, "RPBE": 0.79}, "agreement": "The slab's 3 methods with dispersion agree on the sign, and span 0.43 eV, or 28% of r²SCAN+rVV10's value. RPBE, without dispersion, has the opposite sign to r²SCAN+rVV10."}, {"quantity": "reaction energy", "definition": "The energy of the products apart less that of the reactants apart. It's negative where the step releases energy. The surface after was relaxed from this path's end, and may not be in its lowest form.", "eV": {"r²SCAN+rVV10": -0.93, "HSE06-D3(BJ)": -1.01, "rev-vdW-DF2": -0.73, "RPBE": 0.45}, "agreement": "The slab's 3 methods with dispersion agree on the sign, and span 0.28 eV, or 30% of r²SCAN+rVV10's value. RPBE, without dispersion, has the opposite sign to r²SCAN+rVV10."}, {"quantity": "reaction energy to the lowest product found", "definition": "The same equation's energy, to the lowest product of a separate search over sites and conformers, which a learned potential proposed and DFT relaxed. No path to that product was calculated. This case's series take this value. Its route or site, before it relaxed: at an OH bonded to two Hf, with the proton of a neighbour, an OH bonded to two Hf. In it O102 is bonded to H118, Hf94 and Hf97; O113 is bonded to Si121, Hf97 and Hf93; H118 is bonded to O102; Si121 is bonded to H122, H123, O113 and N141.", "eV": {"r²SCAN+rVV10": -1.27, "HSE06-D3(BJ)": -1.35, "rev-vdW-DF2": -1.09, "RPBE": -0.25}, "agreement": "The slab's 3 methods with dispersion agree on the sign, and span 0.26 eV, or 20% of r²SCAN+rVV10's value. RPBE, without dispersion, has the same sign as r²SCAN+rVV10."}, {"quantity": "reaction energy before anything leaves", "definition": "The energy of the path's end less that of the reactants apart.", "eV": {"r²SCAN+rVV10": -1.52, "HSE06-D3(BJ)": -1.7, "rev-vdW-DF2": -1.32, "RPBE": 0.8}, "agreement": "The slab's 3 methods with dispersion agree on the sign, and span 0.38 eV, or 25% of r²SCAN+rVV10's value. RPBE, without dispersion, has the opposite sign to r²SCAN+rVV10."}, {"quantity": "desorption energy of what leaves", "definition": "The energy of the products apart less that of the path's end. It includes the surface's relaxation afterwards, and no barrier to it was searched for.", "eV": {"r²SCAN+rVV10": 0.59, "HSE06-D3(BJ)": 0.69, "rev-vdW-DF2": 0.59, "RPBE": -0.36}, "agreement": "The slab's 3 methods with dispersion agree on the sign, and span 0.10 eV, or 17% of r²SCAN+rVV10's value. RPBE, without dispersion, has the opposite sign to r²SCAN+rVV10."}], "notes": ["No rate is given, since the barrier or the vibrations that were calculated don't support one.", "HSE06-D3(BJ)'s exact exchange is on VASP's coarser grid (PRECFOCK = Fast). "], "states": {"about": "All of these are r²SCAN+rVV10's, unless a key names another method. An atom's number is its place in the cell, and a bonded neighbour is any atom within about 1.3 times the sum of the covalent radii, which at a saddle can be a mere contact. Energies count from the surface before the step, with any arriving gas far away. An imaginary wavenumber is from DFT's curvature along a direction that the optimiser's model gave, so its size is roughly a lower limit. Stiff vibrations are the harmonic ones above 1300 cm⁻¹, of the atoms around the reacting bonds alone. A slab's gap and edges are those of the whole thin slab at its k-points, surface states and underside included, so they aren't the material's own. Where a molecule has no bound empty level, its LUMO is a state of its box. The dipole is the whole cell's, and is positive where its positive end is on top. Bader's charges are from VASP's smooth valence density, in basins that critic2 found, and in tests lay up to 0.23 e from those of our DFT code (about 6% of Si's, and 10% of H's). ", "in_order": [{"state": "the surface before the step", "is": "a minimum", "lengths_Å": {"O114–H117": 0.96}, "stiff_vibrations_per_cm": [3817], "bonded_neighbours_Å": {"O106": "Hf99 1.96, Hf94 2.02", "O114": "H117 0.96, Hf98 2.13, Hf94 2.19", "H117": "O114 0.96"}, "bader_charges_e": {"O106": -1.24, "O114": -1.29, "H117": 0.63}, "gap_eV": {"r²SCAN+rVV10": 4.8, "HSE06-D3(BJ)": 5.94}, "band_edges_from_the_vacuum_eV": {"r²SCAN+rVV10": {"highest_filled": -7.11, "lowest_empty": -2.31}, "HSE06-D3(BJ)": {"highest_filled": -7.85, "lowest_empty": -1.92}}, "dipole_e_Å": -0.01}, {"state": "the arriving gas", "is": "a molecule of SiC₈H₂₂N₂", "lengths_Å": {"Si121–N141": 1.71}, "bonded_neighbours_Å": {"Si121": "H122 1.49, H123 1.49, N126 1.71, N141 1.71", "N141": "C140 1.46, C142 1.46, Si121 1.71"}, "bader_charges_e": {"Si121": 2.86, "N141": -1.55}, "homo_lumo_gap_eV": {"r²SCAN+rVV10": 4.8, "HSE06-D3(BJ)": 5.16}}, {"state": "the path's start", "is": "a minimum", "energy_eV": -1.19, "lengths_Å": {"H117–N141": 1.88, "Si121–O106": 2.87, "O114–H117": 0.99, "Si121–N141": 1.75}, "bonded_neighbours_Å": {"O106": "Hf99 1.99, Hf94 2.00", "O114": "H117 0.99, Hf98 2.11, Hf94 2.15", "H117": "O114 0.99", "Si121": "H123 1.47, H122 1.50, N126 1.71, N141 1.75, Hf99 3.36", "N141": "C142 1.47, C140 1.48, Si121 1.75"}, "bader_charges_e": {"O106": -1.25, "O114": -1.35, "H117": 0.67, "Si121": 2.88, "N141": -1.52, "sum over the atoms from the gas": 0.08}, "gap_eV": {"r²SCAN+rVV10": 3.5, "HSE06-D3(BJ)": 4.51}, "dipole_e_Å": 0.49, "other_bonds_since_the_reactants": "Hf99–Si121 and Hf99–H122 formed"}, {"state": "saddle 1", "is": "a saddle", "energy_eV": -1.14, "lengths_Å": {"H117–N141": 1.66, "Si121–O106": 2.36, "O114–H117": 1.01, "Si121–N141": 1.77}, "angles_deg": {"O114–H117–N141": 179, "Si121–N141–H117": 102, "N141–Si121–O106": 96}, "bonded_neighbours_Å": {"O106": "Hf99 2.02, Hf94 2.04", "O114": "H117 1.01, Hf98 2.09, Hf94 2.12", "H117": "O114 1.01", "Si121": "H123 1.48, H122 1.52, N126 1.73, N141 1.77, Hf99 3.10", "N141": "C142 1.47, C140 1.48, Si121 1.77"}, "bader_charges_e": {"O106": -1.29, "O114": -1.34, "H117": 0.65, "Si121": 2.89, "N141": -1.5}, "gap_eV": {"r²SCAN+rVV10": 3.24, "HSE06-D3(BJ)": 4.25}, "dipole_e_Å": 0.38, "other_bonds_since_the_reactants": "Hf99–Si121 and Hf99–H122 formed"}, {"state": "intermediate 1", "is": "a minimum", "energy_eV": -1.55, "lengths_Å": {"H117–N141": 1.59, "Si121–O106": 1.75, "O114–H117": 1.03, "Si121–N141": 1.78}, "bonded_neighbours_Å": {"O106": "Si121 1.75, Hf99 2.14, Hf94 2.15", "O114": "H117 1.03, Hf98 2.09, Hf94 2.10", "H117": "O114 1.03", "Si121": "H123 1.51, H122 1.66, O106 1.75, N126 1.78, N141 1.78", "N141": "C142 1.47, C140 1.48, Si121 1.78"}, "bader_charges_e": {"O106": -1.47, "O114": -1.34, "H117": 0.66, "Si121": 2.99, "N141": -1.49}, "gap_eV": {"r²SCAN+rVV10": 3.37, "HSE06-D3(BJ)": 4.38}, "dipole_e_Å": 0.27, "other_bonds_since_the_reactants": "Hf99–H122 formed"}, {"state": "saddle 2", "is": "a saddle", "energy_eV": -1.5, "lengths_Å": {"H117–N141": 1.26, "Si121–O106": 1.73, "O114–H117": 1.23, "Si121–N141": 1.84}, "angles_deg": {"O114–H117–N141": 172, "Si121–N141–H117": 95, "N141–Si121–O106": 111}, "imaginary_wavenumber_per_cm": 454, "bonded_neighbours_Å": {"O106": "Si121 1.73, Hf99 2.14, Hf94 2.16", "O114": "H117 1.23, Hf98 2.06, Hf94 2.06", "H117": "O114 1.23, N141 1.26", "Si121": "H123 1.51, H122 1.64, O106 1.73, N126 1.77, N141 1.84", "N141": "H117 1.26, C142 1.48, C140 1.49, Si121 1.84"}, "bader_charges_e": {"O106": -1.47, "O114": -1.28, "H117": 0.58, "Si121": 2.98, "N141": -1.44}, "gap_eV": {"r²SCAN+rVV10": 3.75, "HSE06-D3(BJ)": 4.78}, "dipole_e_Å": 0.45, "other_bonds_since_the_reactants": "Hf99–H122 formed"}, {"state": "the path's end", "is": "a minimum", "energy_eV": -1.52, "lengths_Å": {"H117–N141": 1.1, "Si121–O106": 1.72, "O114–H117": 1.48, "Si121–N141": 1.9}, "bonded_neighbours_Å": {"O106": "Si121 1.72, Hf99 2.14, Hf94 2.18", "O114": "Hf94 2.03, Hf98 2.03", "H117": "N141 1.10", "Si121": "H123 1.51, H122 1.62, O106 1.72, N126 1.76, N141 1.90", "N141": "H117 1.10, C142 1.49, C140 1.49, Si121 1.90"}, "bader_charges_e": {"O106": -1.48, "O114": -1.27, "H117": 0.56, "Si121": 2.98, "N141": -1.42}, "gap_eV": {"r²SCAN+rVV10": 4.01, "HSE06-D3(BJ)": 5.05}, "dipole_e_Å": 0.63, "other_bonds_since_the_reactants": "Hf99–H122 formed"}, {"state": "the surface after the step", "is": "a minimum", "lengths_Å": {"Si121–O106": 1.95}, "stiff_vibrations_per_cm": [2043, 2131], "bonded_neighbours_Å": {"O106": "Si121 1.95, Hf99 2.05, Hf94 2.07", "O114": "Si121 1.69, Hf94 2.15, Hf98 2.15", "Si121": "H123 1.49, H122 1.51, O114 1.69, O106 1.95, N126 1.87"}, "bader_charges_e": {"O106": -1.38, "O114": -1.47, "Si121": 2.92}, "gap_eV": {"r²SCAN+rVV10": 4.02, "HSE06-D3(BJ)": 4.99}, "band_edges_from_the_vacuum_eV": {"r²SCAN+rVV10": {"highest_filled": -6.26, "lowest_empty": -2.24}, "HSE06-D3(BJ)": {"highest_filled": -6.84, "lowest_empty": -1.85}}, "dipole_e_Å": 0.04, "other_bonds_since_the_reactants": "Hf99–N126 and O114–Si121 formed"}, {"state": "the leaving gas", "is": "a molecule of C₄H₁₁N", "lengths_Å": {"H117–N141": 1.02}, "bonded_neighbours_Å": {"H117": "N141 1.02", "N141": "H117 1.02, C142 1.46, C140 1.46"}, "bader_charges_e": {"H117": 0.39, "N141": -1.15}, "homo_lumo_gap_eV": {"r²SCAN+rVV10": 5.12, "HSE06-D3(BJ)": 5.57}}]}, "structures": {"about": "Positions in Å of the reacting groups and the atoms that hold them, with the vacuum along +z. The slab is periodic in its plane, so two bonded atoms may be printed a cell apart. The minima and saddles are r²SCAN+rVV10's.", "the path's start": "Hf94 1.66 7.95 15.51; Hf98 3.74 10.57 15.77; Hf99 3.73 5.43 15.82; O106 2.23 6.42 16.67; O114 2.95 8.98 16.90; H117 3.24 8.55 17.74; Si121 3.75 6.18 19.09; H122 4.52 6.09 17.81; H123 2.32 5.86 19.20; C124 3.14 3.01 20.50; C125 3.81 4.26 21.06; N126 4.55 5.03 20.07; C127 5.99 4.82 20.02; C128 6.41 3.37 19.81; H129 2.42 3.28 19.73; H130 3.86 2.33 20.05; H131 2.60 2.47 21.29; H132 3.04 4.89 21.52; H133 4.50 3.99 21.88; H134 6.40 5.42 19.20; H135 6.46 5.19 20.94; H136 6.00 2.97 18.87; H137 6.07 2.73 20.63; H138 7.50 3.30 19.75; C139 5.23 10.01 19.39; C140 5.22 8.49 19.42; N141 3.87 7.90 19.39; C142 2.93 8.47 20.36; C143 3.33 8.29 21.82; H144 4.96 10.44 20.36; H145 4.52 10.40 18.66; H146 6.23 10.37 19.13; H147 5.76 8.11 18.54; H148 5.79 8.14 20.29; H149 2.79 9.54 20.14; H150 1.95 8.00 20.18; H151 3.45 7.23 22.06; H152 4.27 8.79 22.04; H153 2.56 8.71 22.48", "saddle 1": "Hf94 1.67 7.96 15.51; Hf98 3.74 10.57 15.77; Hf99 3.75 5.42 15.80; O106 2.26 6.43 16.72; O114 2.93 8.99 16.87; H117 3.16 8.53 17.75; Si121 3.30 6.08 18.80; H122 4.39 6.00 17.74; H123 1.86 5.83 19.05; C124 2.50 2.91 20.24; C125 3.20 4.15 20.80; N126 4.01 4.88 19.82; C127 5.43 4.57 19.81; C128 5.77 3.11 19.54; H129 1.81 3.20 19.44; H130 3.20 2.19 19.83; H131 1.92 2.41 21.03; H132 2.44 4.82 21.21; H133 3.85 3.87 21.64; H134 5.92 5.20 19.06; H135 5.88 4.86 20.78; H136 5.36 2.79 18.57; H137 5.39 2.45 20.32; H138 6.86 2.98 19.48; C139 5.10 9.73 19.47; C140 4.93 8.22 19.37; N141 3.53 7.79 19.19; C142 2.57 8.40 20.12; C143 2.82 8.08 21.59; H144 4.78 10.12 20.44; H145 4.51 10.25 18.71; H146 6.15 10.00 19.32; H147 5.50 7.86 18.51; H148 5.38 7.75 20.26; H149 2.56 9.48 19.96; H150 1.57 8.04 19.83; H151 2.80 7.01 21.77; H152 3.79 8.46 21.92; H153 2.05 8.55 22.21", "saddle 2": "Hf94 1.65 8.02 15.50; Hf98 3.71 10.55 15.77; Hf99 3.79 5.40 15.80; O106 2.20 6.41 16.83; O114 2.93 8.96 16.81; H117 3.27 8.51 17.90; Si121 2.74 6.32 18.47; H122 4.17 5.94 17.76; H123 1.36 6.63 19.00; C124 0.94 3.37 19.72; C125 1.86 4.42 20.33; N126 2.94 4.85 19.43; C127 4.25 4.27 19.75; C128 4.33 2.75 19.65; H129 0.42 3.79 18.85; H130 1.49 2.49 19.37; H131 0.19 3.04 20.44; H132 1.26 5.28 20.63; H133 2.32 4.02 21.25; H134 4.99 4.70 19.06; H135 4.54 4.58 20.76; H136 4.05 2.40 18.65; H137 3.66 2.26 20.37; H138 5.35 2.42 19.86; C139 5.53 9.30 19.55; C140 4.96 7.93 19.23; N141 3.50 7.92 18.99; C142 2.72 8.67 20.00; C143 2.80 8.08 21.39; H144 5.27 9.65 20.55; H145 5.18 10.05 18.83; H146 6.62 9.27 19.46; H147 5.44 7.54 18.33; H148 5.21 7.23 20.04; H149 3.07 9.71 19.99; H150 1.68 8.69 19.65; H151 2.45 7.05 21.40; H152 3.82 8.09 21.78; H153 2.18 8.66 22.08", "the path's end": "Hf94 1.67 8.03 15.51; Hf98 3.70 10.54 15.78; Hf99 3.80 5.39 15.79; O106 2.23 6.40 16.84; O114 2.91 8.97 16.80; H117 3.44 8.49 18.10; Si121 2.80 6.32 18.46; H122 4.21 5.96 17.76; H123 1.46 6.71 19.03; C124 0.97 3.41 19.73; C125 1.90 4.45 20.34; N126 2.98 4.87 19.44; C127 4.28 4.26 19.74; C128 4.33 2.74 19.64; H129 0.45 3.84 18.87; H130 1.51 2.52 19.39; H131 0.21 3.09 20.46; H132 1.31 5.32 20.64; H133 2.36 4.06 21.26; H134 5.02 4.68 19.04; H135 4.60 4.56 20.75; H136 4.04 2.39 18.65; H137 3.67 2.27 20.38; H138 5.35 2.40 19.84; C139 5.72 9.23 19.59; C140 5.11 7.88 19.26; N141 3.63 7.93 19.02; C142 2.89 8.65 20.09; C143 3.00 7.98 21.45; H144 5.47 9.57 20.59; H145 5.41 9.99 18.87; H146 6.81 9.15 19.51; H147 5.56 7.48 18.35; H148 5.31 7.15 20.05; H149 3.26 9.68 20.13; H150 1.85 8.70 19.76; H151 2.67 6.94 21.39; H152 4.02 8.00 21.83; H153 2.37 8.50 22.17"}, "notes_on_the_results": {"doubts": ["In saddle 1 the molecule comes within 2.8 Å of its periodic image, so the values are those of a crowded layer."]}, "run_times": ["search for the step's paths with the learned potential PET-MAD and D3(BJ) (153 atoms): 7,354 s on 16 vCPUs (AMD EPYC).", "first guesses at the step's saddles with the learned potential PET-MAD and D3(BJ) (153 atoms): 945 s on 16 vCPUs (AMD EPYC).", "searches for saddles and their ends with a learned potential, and not DFT, 3 runs (153 atoms): 41 to 263 s each on one shared H100.", "turning groups about their bonds, with no energies: 6 s on 4 vCPUs (AMD EPYC).", "relaxations with a learned potential, and not DFT, 2 runs (137 to 153 atoms): 40 to 49 s each on one shared H100.", "checks of the proposed structures with the learned potential PET-MAD and D3(BJ), 2 runs (153 atoms): 218 to 1,095 s each on 8 vCPUs (AMD EPYC, Intel Xeon).", "r²SCAN+rVV10 relaxation in VASP, with the learned potential PET-MAD choosing the steps, 11 runs (120 to 153 atoms): 433 to 4,329 s each on 32 vCPUs (AMD EPYC, Intel Xeon).", "r²SCAN+rVV10 single point in VASP, after a rough start in RPBE, 16 runs (120 to 153 atoms): 302 to 772 s each on 32 vCPUs (AMD EPYC, Intel Xeon).", "r²SCAN+rVV10 relaxation of a molecule in VASP, with the learned potential PET-MAD choosing the steps, 4 runs (16 to 33 atoms): 243 to 4,027 s each on 8 vCPUs (AMD EPYC).", "r²SCAN+rVV10 single point of a molecule in VASP, after a rough start in RPBE, 3 runs (16 to 33 atoms): 171 to 244 s each on 8 vCPUs (AMD EPYC, Intel Xeon).", "r²SCAN+rVV10 search for saddles and their ends in VASP, with the learned potential PET-MAD choosing the steps, 3 runs (153 atoms): 5,270 to 14,794 s each on 32 vCPUs (AMD EPYC, Intel Xeon).", "search for the lowest product with the learned potential PET-MAD and D3(BJ) (153 atoms): 801 s on 16 vCPUs (AMD EPYC).", "rev-vdW-DF2 single point in VASP, after a rough start in RPBE, 8 runs (120 to 153 atoms): 340 to 750 s each on 16 vCPUs (AMD EPYC).", "RPBE single point in VASP, after a rough start in RPBE, 8 runs (120 to 153 atoms): 304 to 693 s each on 16 vCPUs (AMD EPYC, Intel Xeon).", "HSE06-D3(BJ) single point in VASP, after a rough start in RPBE, 8 runs (120 to 153 atoms): 975 to 3,748 s each on 32 vCPUs (AMD EPYC, Intel Xeon).", "rev-vdW-DF2 single point of a molecule in VASP, after a rough start in RPBE, 2 runs (16 to 33 atoms): 71 to 1,182 s each on 8 vCPUs (AMD EPYC, Intel Xeon).", "RPBE single point of a molecule in VASP, after a rough start in RPBE, 2 runs (16 to 33 atoms): 40 to 104 s each on 8 vCPUs (AMD EPYC, Intel Xeon).", "HSE06-D3(BJ) single point of a molecule in VASP, after a rough start in RPBE, 2 runs (16 to 33 atoms): 60 to 147 s each on 8 vCPUs (AMD EPYC).", "r²SCAN+rVV10 force constants by finite differences in VASP, 7 runs (120 to 153 atoms): 4,135 to 12,785 s each on 32 vCPUs (AMD EPYC, Intel Xeon).", "r²SCAN+rVV10 force constants by finite differences in VASP, 2 runs (16 to 33 atoms): 1,879 to 7,094 s each on 8 vCPUs (AMD EPYC, Intel Xeon)."]}